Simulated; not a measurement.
{"formula": "MgCdS2", "space_group": "R3m", "property": "Seebeck coefficient against doping and temperature", "of": {"carriers": "holes"}, "method": {"name": "Boltzmann equation at a constant relaxation time, on r²SCAN's bands with spin–orbit coupling", "program": "The DFT code and BoltzTraP2 26.3.1", "known_error": "In our only tests with gaps over 1 eV in r²SCAN, on three oxides and TiCoSb, whose gaps reach 2.2 eV, it fell short of all 14 measured coefficients, typically by a third."}, "notes": ["BoltzTraP2 interpolated the bands from 176 k-points that symmetry leaves distinct, and misses further points near the edges by about 1 meV.", "Each mass is that of one parabolic band with as many holes and the same conductivity or Seebeck coefficient.", "The values without an axis are for grains of all orientations side by side.", "While one sign of carrier conducts, the coefficient depends on how the relaxation time changes with energy, and not on its length. The second set of values has scattering in proportion to the density of states, which in doped crystals missed measurements by more, nearly always falling short, and sometimes had the wrong sign.", "Doping only moves the Fermi level in the static crystal's bands, which is crude at 10²¹ per cm³. Phonon drag and polarons are left out, and whether the crystal can be so doped or so heated isn't calculated.", "The remaining notes are on the crystal's structure and ground state.", "The gap in r²SCAN is typically 20 to 30% too narrow, by our tests."], "caution": "Some of these results are doubtful; see the notes after them.", "values": {"net_doping_per_cm3": [1e+18, 1e+19, 1e+20, 1e+21], "seebeck_coefficient_microvolt_per_K": {"300 K": [598, 401, 216, 66], "600 K": [692, 494, 299, 122], "900 K": [745, 547, 350, 166]}, "seebeck_coefficient_with_scattering_by_density_of_states_microvolt_per_K": {"300 K": [501, 308, 146, 46], "600 K": [626, 429, 240, 86], "900 K": [688, 490, 296, 122]}, "seebeck_coefficient_by_axis_microvolt_per_K": {"a": {"300 K": [600, 403, 217, 66], "600 K": [692, 494, 298, 118], "900 K": [741, 543, 346, 159]}, "c": {"300 K": [574, 378, 190, 72], "600 K": [699, 502, 311, 181], "900 K": [806, 608, 415, 248]}}, "conductivity_over_relaxation_time_1e18_per_ohm_m_s": {"300 K": [0.025, 0.25, 2.5, 22], "600 K": [0.023, 0.23, 2.3, 20], "900 K": [0.021, 0.21, 2.1, 19]}, "conductivity_over_relaxation_time_by_axis_1e18_per_ohm_m_s": {"a": {"300 K": [0.035, 0.35, 3.5, 31], "600 K": [0.032, 0.32, 3.2, 29], "900 K": [0.029, 0.29, 2.9, 27]}, "c": {"300 K": [0.0049, 0.049, 0.45, 2.8], "600 K": [0.0039, 0.039, 0.38, 3.5], "900 K": [0.0042, 0.042, 0.42, 4.6]}}, "fermi_level_below_the_valence_band_top_eV": {"300 K": [-0.1, -0.04, 0.03, 0.15], "600 K": [-0.28, -0.16, -0.03, 0.14], "900 K": [-0.47, -0.29, -0.11, 0.11]}, "conductivity_mass_in_electron_masses": {"300 K": [1.1, 1.1, 1.1, 1.3], "600 K": [1.2, 1.2, 1.2, 1.4], "900 K": [1.3, 1.3, 1.4, 1.5]}, "seebeck_mass_in_electron_masses": {"300 K": [2.2, 2.3, 2.4, 2.3], "600 K": [2.3, 2.3, 2.3, 2.3], "900 K": [2.3, 2.3, 2.3, 2.4]}, "highest_power_factor_over_relaxation_time_1e10_W_per_m_K2_s": {"300 K": 14, "600 K": 32, "900 K": 54}, "doping_at_that_power_factor_per_cm3": {"300 K": 3e+20, "600 K": 6e+20, "900 K": 1e+21}, "seebeck_coefficient_at_that_power_factor_microvolt_per_K": {"300 K": 141, "600 K": 154, "900 K": 166}, "gap_of_these_bands_eV": 2.41}, "structure": {"cell": {"a": 4.082, "c": 19.971}, "sites": [["Mg", "3a", 0, 0, 0], ["Cd", "3a", 0, 0, 0.4981], ["S", "3a", 0, 0, 0.3707], ["S", "3a", 0, 0, 0.8775]], "relaxed_in": "r²SCAN", "starting_structure": "a calculated one from the Alexandria database"}, "ground_state": {"method": "r²SCAN", "program": "dft", "energy_above_hull_meV_per_atom": 20, "magnetic_order": "none"}, "notes_on_the_results": {"notes": ["The bands have a gap of 2.41 eV, against a gap of 2.42 eV without spin–orbit coupling.", "Within 0.3 eV of their top, the valence bands have maxima at Γ (one valley), at Γ (one valley, 0.03 eV lower) and at Γ (one valley, 0.25 eV lower).", "The highest power factor is sought among the dopings of 10¹⁷ to 10²¹ per cm³ that give the coefficient the carriers' own sign, and leave the Fermi level within 0.5 eV of the gap. At 900 K it is still rising at one of those limits."]}, "run_times": {"this_property": ["r²SCAN+SOC single point with band energies, 3 runs (4 atoms, 108 k-points): from 16 s (bands at 58 k-points) to 20 s (bands at 84 k-points) on 4 vCPUs (AMD EPYC), summing to 53 s.", "BoltzTraP2, band interpolation and Boltzmann transport (4 atoms, 12 bands, 176 irreducible k-points): 7 s on 4 vCPUs (AMD EPYC).", "BoltzTraP2, band interpolation and search for valleys (4 atoms, 12 bands, 176 irreducible k-points): 4 s on 4 vCPUs (AMD EPYC).", "Together these used 4.3 vCPU-minutes."]}}